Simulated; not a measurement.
{"formula": "YB6", "space_group": "Pm-3m", "property": "relaxed structure and ground state", "method": {"name": "revPBE+D3", "program": "dft", "in_general": "The crystal is relaxed with density functional theory in a plane-wave PAW code, using revPBE+D3, with spin. That is revPBE, a GGA functional, with the D3(BJ) correction for dispersion forces. DFT starts from a learned potential's guess (PET-MAD or PET-OMat) where that lies near the starting structure, and from the starting structure too where the guess goes far. A few collinear magnetic orders are tried wherever a moment survives, and the relaxation keeps the starting symmetry unless such an order lowers it. All this is at 0 K, for perfectly ordered crystals, without zero-point energy, spin–orbit coupling or a Hubbard U."}, "structure": {"cell": {"a": 4.059}, "sites": [["Y", "1a", 0, 0, 0], ["B", "6f", 0.1983, 0.5, 0.5]], "relaxed_in": "revPBE+D3", "starting_structure": "a calculated one from the Materials Project", "before_relaxation": {"space_group": "Pm-3m", "cell": {"a": 4.09}, "sites": [["Y", "1a", 0, 0, 0], ["B", "6f", 0.1989, 0.5, 0.5]]}}, "values": {"volume_Å3_per_atom": 9.56, "density_g_per_cm3": 3.82, "formation_energy_eV_per_atom": -0.424, "band_gap_eV": 0.0, "magnetic_order": "none"}, "notes_on_the_results": {"notes": ["Relaxed YB₆: space group Pm-3m, 7 atoms in the primitive cell, 9.56 Å³ per atom, 3.82 g/cm³", "Neighbours: Y has 24 B at 2.98 Å. B has 5 B (1 at 1.61 and 4 at 1.73 Å) and 4 Y at 2.98 Å.", "Formation energy: −0.424 eV per atom, from hcp Y (space group P6_3/mmc) and α-rhombohedral B (space group R-3m).", "Magnetism: no moments survive from a start with parallel spins.", "Band gap (revPBE+D3): none, so it is a metal. The density of states at the Fermi level, averaged over about 0.1 eV, is 0.12 per eV per atom."]}, "run_times": {"this_calculation": ["revPBE+D3 single point, 4 runs (7 atoms): from 1 s (1,372 k-points) to 2 s (500 k-points, spin-polarised, light settings) on 4 vCPUs (AMD EPYC), summing to 6 s.", "revPBE+D3 relaxation (7 atoms, 9×9×9 k-mesh, 4 steps): 3 s on 4 vCPUs (AMD EPYC).", "revPBE+D3 single point with band energies (7 atoms, 686 k-points, bands at 140 k-points): 2 s on 4 vCPUs (AMD EPYC).", "s-dftd3, D3 dispersion energies at several volumes (7 atoms): 2 s on 4 vCPUs (AMD EPYC).", "Together these used 52 vCPU-seconds."]}}